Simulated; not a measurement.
{"formula": "Y2GeTaN5", "space_group": "Cmc2_1", "property": "Seebeck coefficient against doping and temperature", "of": {"carriers": "electrons"}, "method": {"name": "Boltzmann equation at a constant relaxation time, on HSE06's bands with spin–orbit coupling, as our own script fitted them to its levels and r²SCAN's", "program": "The DFT code and BoltzTraP2 26.3.1", "known_error": "In our tests on 16 doped crystals with gaps under 1 eV in r²SCAN, it missed 66 measured coefficients by 20 μV/K in the median, and nine in ten by under 70. Our checks add no k-points between the lines that a note describes, so a value can occasionally be off by several times what they show, above all where many bands cross near an edge, as in a supercell."}, "notes": ["Each mass is that of one parabolic band with as many electrons and the same conductivity or Seebeck coefficient.", "The values without an axis are for grains of all orientations side by side.", "While one sign of carrier conducts, the coefficient depends on how the relaxation time changes with energy, and not on its length. The second set of values has scattering in proportion to the density of states, which in doped crystals missed measurements by more, nearly always falling short, and sometimes had the wrong sign.", "The highest power factor is sought among the dopings of 10¹⁷ to 10²¹ per cm³ that give the coefficient the carriers' own sign, and leave the Fermi level within 0.5 eV of the gap.", "Doping only moves the Fermi level in the static crystal's bands, which is crude at 10²¹ per cm³. Phonon drag and polarons are left out, and whether the crystal can be so doped or so heated isn't calculated."], "structure": {"cell": {"a": 3.16, "b": 13.604, "c": 10.119}, "sites": [["Y", "4a", 0, 0.1177, 0], ["Y", "4a", 0, 0.1297, 0.4322], ["Ge", "4a", 0, 0.4918, 0.2387], ["Ta", "4a", 0, 0.2249, 0.7072], ["N", "4a", 0, 0.0587, 0.6672], ["N", "4a", 0, 0.2854, 0.0694], ["N", "4a", 0, 0.2959, 0.342], ["N", "4a", 0, 0.3705, 0.7017], ["N", "4a", 0, 0.4998, 0.4209]], "relaxed_in": "r²SCAN", "starting_structure": "a calculated one from the Alexandria database"}, "values": {"net_doping_per_cm3": [1e+18, 1e+19, 1e+20, 1e+21], "seebeck_coefficient_microvolt_per_K": {"300 K": [-404, -213, -71, null], "600 K": [-497, -302, -130, null], "900 K": [-552, -357, -175, null]}, "seebeck_coefficient_with_scattering_by_density_of_states_microvolt_per_K": {"300 K": [-357, -169, -41, null], "600 K": [-444, -249, -83, null], "900 K": [-495, -300, -121, null]}, "seebeck_coefficient_by_axis_microvolt_per_K": {"a": {"300 K": [-403, -213, -70, null], "600 K": [-497, -302, -130, null], "900 K": [-553, -358, -176, null]}, "b": {"300 K": [null, null, -64, null], "600 K": [null, -291, -113, null], "900 K": [-527, -334, -145, null]}, "c": {"300 K": [null, -217, -74, null], "600 K": [-504, -309, -137, null], "900 K": [-560, -368, -186, null]}}, "conductivity_over_relaxation_time_1e18_per_ohm_m_s": {"300 K": [0.07, 0.69, 6.4, null], "600 K": [0.066, 0.65, 6.2, null], "900 K": [0.062, 0.62, 5.9, null]}, "conductivity_over_relaxation_time_by_axis_1e18_per_ohm_m_s": {"a": {"300 K": [0.14, 1.4, 13, null], "600 K": [0.13, 1.3, 12, null], "900 K": [0.12, 1.2, 12, null]}, "b": {"300 K": [null, null, 2.3, null], "600 K": [null, 0.24, 2.1, null], "900 K": [0.021, 0.21, 1.9, null]}, "c": {"300 K": [null, 0.43, 4.1, null], "600 K": [0.042, 0.42, 4.1, null], "900 K": [0.041, 0.41, 4.1, null]}}, "undoped_seebeck_coefficient_microvolt_per_K": {"600 K": -390, "900 K": -314}, "undoped_seebeck_coefficient_with_scattering_by_density_of_states_microvolt_per_K": {"600 K": -721, "900 K": -546}, "undoped_seebeck_coefficient_by_axis_microvolt_per_K": {"a": {"600 K": -667, "900 K": -499}, "b": {"600 K": null, "900 K": null}, "c": {"600 K": null, "900 K": null}}, "undoped_conductivity_over_relaxation_time_1e18_per_ohm_m_s": {"600 K": 6.4e-05, "900 K": 0.0048}, "undoped_conductivity_over_relaxation_time_by_axis_1e18_per_ohm_m_s": {"a": {"600 K": 0.00011, "900 K": 0.0084}, "b": {"600 K": 2.7e-05, "900 K": 0.002}, "c": {"600 K": 5.7e-05, "900 K": 0.0041}}, "undoped_carriers_of_each_sign_per_cm3": {"600 K": 670000000000000.0, "900 K": 5.5e+16}, "fermi_level_above_the_conduction_band_bottom_eV": {"300 K": [-0.06, 0.01, 0.15, null], "600 K": [-0.17, -0.04, 0.13, null], "900 K": [-0.3, -0.12, 0.1, null]}, "conductivity_mass_in_electron_masses": {"300 K": [0.4, 0.41, 0.44, null], "600 K": [0.43, 0.43, 0.46, null], "900 K": [0.45, 0.46, 0.48, null]}, "seebeck_mass_in_electron_masses": {"300 K": [0.5, 0.5, 0.52, null], "600 K": [0.51, 0.52, 0.54, null], "900 K": [0.53, 0.54, 0.55, null]}, "highest_power_factor_over_relaxation_time_1e10_W_per_m_K2_s": {"300 K": 3.7, "600 K": 10, "900 K": 19}, "doping_at_that_power_factor_per_cm3": {"300 K": 3e+19, "600 K": 1e+20, "900 K": 2e+20}, "seebeck_coefficient_at_that_power_factor_microvolt_per_K": {"300 K": -131, "600 K": -127, "900 K": -132}, "gap_of_these_bands_eV": 1.14}, "ground_state": {"method": "r²SCAN", "program": "dft", "energy_above_hull_meV_per_atom": 0, "magnetic_order": "none"}, "notes_on_the_results": {"notes": ["The bands are r²SCAN's, corrected by a fit to HSE06's own levels at 39 k-points. Near the edges the fit misses a point that is left out of it by about 2 meV, on average.", "The bands have a gap of 1.14 eV, against a gap of 0.62 eV in r²SCAN with spin–orbit coupling.", "Within 0.3 eV of their bottom, the conduction bands have minima at the zone-boundary point k = (0, 1, 0) (one valley). Here k is in the reciprocal axes of the conventional cell. Valleys with a barrier of under 15 meV between them count as one. Where two bands cross, the interpolation can make the crossing look like a valley.", "The sums count the calculated bands' states within 1.2 eV of the band edges, with BoltzTraP2's limit on the Fermi function's argument (fd._FD_XMAX) set to 60. For the second set, our script finds the mean squared velocity at each energy in bins of 0.005 meV, on up to eight randomly shifted k-meshes.", "BoltzTraP2 interpolated the bands from 791 k-points that symmetry leaves distinct, and misses further points near the edges by about 1 meV. The crystal's lattice planes lie up to 10.1 Å apart, so each k-point near a band edge was put on a line of 16 across the zone, at right angles to those planes. As a check, the sums were repeated with lines of half as many, and with a Fourier series that is smoother from one line to the next, each time with other random shifts. That changes the given tables of Seebeck coefficients and conductivities by 5% or less, with a coefficient's size taken as at least 86 μV/K and at most 500. Any that it changes by over 5%, or doesn't give, is null, as is an axis's coefficient wherever its conductivity is. So is any mass or power factor that rests on one, or itself changes by over 10%, or whose best doping isn't settled.", "The undoped values hang on the gap, and the coefficient above all on the assumption that electrons and holes have the same relaxation time. At 600 and 900 K they hold only for a perfect crystal, since a real one's defects can outnumber so few carriers. At 300 K so few carriers cross the gap that they aren't given.", "A Seebeck coefficient is also null where the Fermi level would lie over 0.5 eV beyond the gap, which wasn't calculated.", "The remaining notes are on the crystal's structure and ground state.", "At its size, the gap in r²SCAN is typically 20 to 40% too narrow, by our tests, and can be under half the real one."]}, "run_times": {"this_property": ["r²SCAN+SOC single point with band energies, 6 runs (18 atoms, 120 k-points): from 24 s (bands at 12 k-points) to 56 s (bands at 87 k-points) on 16 vCPUs (AMD EPYC), summing to 3.8 min.", "Gaussian-process model of a hybrid's correction to the bands, 3 runs: 2 s each on 4 vCPUs, summing to 6 s.", "HSE06+SOC single point with band energies, 2 runs (18 atoms, 20 k-points, light settings): 2.6 min (bands at 12 k-points) and 3.0 min (bands at 18 k-points) on 16 vCPUs (AMD EPYC).", "r²SCAN+SOC single point with band energies, 6 runs (18 atoms, 120 k-points, bands at 95 k-points): 66 s to 6.9 min each on 16 vCPUs (Intel Xeon), summing to 17 min.", "BoltzTraP2, band interpolation and Boltzmann transport, 3 runs (18 atoms, 20 bands): from 32 s to 50 s (both of those: 791 irreducible k-points) on 4 vCPUs (AMD EPYC), summing to 2.0 min.", "BoltzTraP2, band interpolation and search for valleys (18 atoms, 20 bands, 227 irreducible k-points): 10 s on 4 vCPUs (AMD EPYC).", "Together these used 7.1 vCPU-hours."]}}